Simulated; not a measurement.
{"formula": "RbAgHgCl4", "space_group": "P2_1/m", "property": "electric field gradients and quadrupole couplings", "method": {"name": "r²SCAN+rVV10", "program": "dft", "known_error": "These runs use's own PAW data, which differ from the ground state's."}, "notes": ["The gradients are for atoms at rest. Vzz is the tensor's principal value of largest size. A coupling is the size of eQVzz/h, for the isotope's tabulated quadrupole moment Q (Stone, IAEA, INDC(NDS)-0833, 2021). A site's number counts its element's sites in the structure's order.", "Spin–orbit coupling is left out, which can move the gradients at and beside Hg. In our tests it moved some heavy elements' by next to nothing, and Bi's in Bi₂Se₃ by over half.", "We haven't compared a gradient at Hg with measurement, so the known error doesn't cover it.", "The remaining notes are on the crystal's structure and ground state.", "r²SCAN+rVV10 puts Cu's and Ag's filled d levels too high, so such a compound's gap is typically 1 to 2 eV too narrow, and can close."], "caution": "Some of these results are doubtful; see the notes after them.", "structure": {"cell": {"a": 6.247, "b": 7.142, "c": 8.868, "beta": 101.77}, "sites": [["Rb", "2e", 0.2143, 0.25, 0.0483], ["Ag", "2e", 0.1083, 0.25, 0.5002], ["Hg", "2e", 0.7233, 0.25, 0.6621], ["Cl", "2e", 0.4883, 0.25, 0.411], ["Cl", "2e", 0.6682, 0.25, 0.9271], ["Cl", "4f", 0.0526, 0.0023, 0.7182]], "relaxed_in": "r²SCAN+rVV10", "starting_structure": "a calculated one from the Alexandria database"}, "values": {"sites": {"Rb": {"Vzz_1e21_V_per_m2": -2.46, "asymmetry": 0.54, "isotope": "87Rb", "quadrupole_coupling_size_MHz": 7.93, "highest_NQR_line_MHz": 4.15}, "Ag": {"Vzz_1e21_V_per_m2": 6.44, "asymmetry": 0.21}, "Hg": {"Vzz_1e21_V_per_m2": -27.0, "asymmetry": 0.83, "Vzz_axis": "at 17° to its shortest bond (to Cl)", "isotope": "201Hg", "quadrupole_coupling_size_MHz": 253, "highest_NQR_line_MHz": 140}, "Cl1": {"Vzz_1e21_V_per_m2": 17.3, "asymmetry": 0.38, "isotope": "35Cl", "quadrupole_coupling_size_MHz": 34.3, "highest_NQR_line_MHz": 17.5}, "Cl2": {"Vzz_1e21_V_per_m2": 16.2, "asymmetry": 0.08, "isotope": "35Cl", "quadrupole_coupling_size_MHz": 32.0, "highest_NQR_line_MHz": 16.0}, "Cl3": {"Vzz_1e21_V_per_m2": 5.37, "asymmetry": 0.23, "isotope": "35Cl", "quadrupole_coupling_size_MHz": 10.6, "highest_NQR_line_MHz": 5.35}}}, "ground_state": {"method": "r²SCAN+rVV10", "program": "dft", "energy_above_hull_meV_per_atom": 57, "magnetic_order": "none"}, "notes_on_the_results": {"notes": ["Where the asymmetry is near 1, Vzz's sign and axis say little."]}, "run_times": {"this_property": ["r²SCAN+rVV10 single point with electric field gradients (14 atoms, 112 k-points): 26 s on 4 vCPUs (Intel Xeon)."]}}